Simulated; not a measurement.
{"formula": "Li5PuO5", "space_group": "C2/m", "property": "electric field gradients and quadrupole couplings", "method": {"name": "r²SCAN+U (U = 1 eV on Pu)", "program": "dft", "known_error": "In our tests on 74 crystals, none a known magnet or with a U, 83 quadrupole couplings lay typically 10% from the measured ones, but small ones can be far off, and in four salts with nearly degenerate d orbitals Fe's Mössbauer splittings were mostly 1.6 to 3 times too large."}, "notes": ["The gradients are for atoms at rest. Vzz is the tensor's principal value of largest size. A coupling is the size of eQVzz/h, for the isotope's tabulated quadrupole moment Q (Stone, IAEA, INDC(NDS)-0833, 2021). A site's number counts its element's sites in the structure's order.", "Spin–orbit coupling is left out, which can move the gradients at and beside Pu. In our tests it moved some heavy elements' by next to nothing, and Bi's in Bi₂Se₃ by over half.", "The gradients are those of the magnetic state, whose order, uneven filling of the orbitals or slight distortion can give a site a gradient or an asymmetry that the structure's symmetry forbids. Where it makes a site's atoms differ, the largest is given. An NQR line leaves out the hyperfine field of that order, which would split it.", "The remaining notes are on the crystal's structure and ground state.", "r²SCAN+U can choose the wrong magnetic order, or give one to a crystal that really has none."], "caution": "Some of these results are doubtful; see the notes after them.", "structure": {"cell": {"a": 9.925, "b": 4.321, "c": 6.008, "beta": 111.01}, "sites": [["Li", "2a", 0, 0, 0], ["Li", "4i", 0.2859, 0, 0.159], ["Li", "4i", 0.313, 0, 0.6382], ["Pu", "2c", 0, 0, 0.5], ["O", "2d", 0, 0.5, 0.5], ["O", "4i", 0.149, 0, 0.3183], ["O", "4i", 0.1707, 0, 0.824]], "relaxed_in": "r²SCAN+U (U = 1 eV on Pu)", "starting_structure": "a calculated one from the Alexandria database"}, "values": {"sites": {"Li1": {"Vzz_1e21_V_per_m2": -0.43, "asymmetry": 0.98, "isotope": "7Li", "quadrupole_coupling_size_MHz": 0.412, "highest_NQR_line_MHz": 0.237}, "Li2": {"Vzz_1e21_V_per_m2": 0.076, "asymmetry": 0.89, "Vzz_axis": "at 35° to its shortest bond (to O)", "isotope": "7Li", "quadrupole_coupling_size_MHz": 0.074, "highest_NQR_line_MHz": 0.042}, "Li3": {"Vzz_1e21_V_per_m2": 0.091, "asymmetry": 0.09, "Vzz_axis": "at 18° to its shortest bond (to O)", "isotope": "7Li", "quadrupole_coupling_size_MHz": 0.088, "highest_NQR_line_MHz": 0.044}, "Pu": {"Vzz_1e21_V_per_m2": null}, "O1": {"Vzz_1e21_V_per_m2": 1.9, "asymmetry": 0.52, "isotope": "17O", "quadrupole_coupling_size_MHz": 1.18, "highest_NQR_line_MHz": 0.337}, "O2": {"Vzz_1e21_V_per_m2": -1.57, "asymmetry": 0.01, "isotope": "17O", "quadrupole_coupling_size_MHz": 0.969, "highest_NQR_line_MHz": 0.291}, "O3": {"Vzz_1e21_V_per_m2": 1.57, "asymmetry": 0.03, "isotope": "17O", "quadrupole_coupling_size_MHz": 0.969, "highest_NQR_line_MHz": 0.291}}}, "ground_state": {"method": "r²SCAN+U", "program": "dft", "energy_above_hull_meV_per_atom": 18, "magnetic_order": "antiferromagnetic"}, "notes_on_the_results": {"notes": ["In 10²¹ V/m², Vzz comes out as +4.82 (asymmetry 0.92) at Pu. That isn't given as a value, since the f shell may be partly filled, and this calculation can't be relied on for which of its orbitals are filled.", "Where the asymmetry is near 1, Vzz's sign and axis say little.", "The remaining notes are on the crystal's structure and ground state.", "The ground state's moments on plutonium are the spins alone, without the orbital moments that spin–orbit coupling brings. The real moments on plutonium, and their order, may be quite different, or they may vanish.", "The electrons with a U may settle in several states, and this is the lowest that a search found in this cell."]}, "run_times": {"this_property": ["r²SCAN+U single point with electric field gradients (22 atoms, 144 k-points, spin-polarised): 26 s on 16 vCPUs (Intel Xeon)."]}}